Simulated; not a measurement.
{"formula": "Ag3Cr2TiSe6", "space_group": "C2/m", "property": "lattice thermal conductivity", "of": {"temperature_K": 600}, "method": {"name": "the phonons' Boltzmann equation by relaxation times, with three-phonon and isotope scattering but none by electrons or spins, and wave-like tunnelling between branches, on forces from r²SCAN", "program": "The DFT code and phono3py 4.13, with our own scripts for the force constants", "known_error": "In our tests near 300 K, some in PBEsol, crystals that were too anharmonic for this method or had imaginary modes came out at 0.3 to 4 times the measured value."}, "notes": ["The crystal is taken as perfectly ordered, and any mixing of its elements on one kind of site, as in a solid solution, would usually lower the conductivity, and greatly if their masses differ widely.", "An element's sites are numbered in the order in which the structure lists them.", "The supercells' electrons are smeared by 0.2 eV, which weakens any anomaly that comes from the Fermi surface.", "Wavevectors q are in the reciprocal axes of the conventional cell. After ≡ comes the shortest equivalent one.", "The remaining notes are on the crystal's structure and ground state.", "r²SCAN can give a metal moments that are too large, or that the real one lacks, and can choose the wrong order."], "caution": "Some of these results are doubtful; see the notes after them.", "values": {"conductivity_W_per_m_K": null}, "structure": {"cell": {"a": 6.413, "b": 11.094, "c": 7.984, "beta": 104.39}, "sites": [["Ag", "2a", 0, 0, 0], ["Ag", "4g", 0, 0.2965, 0], ["Cr", "4h", 0, 0.1671, 0.5], ["Ti", "2d", 0, 0.5, 0.5], ["Se", "4i", 0.1048, 0, 0.3203], ["Se", "8j", 0.114, 0.329, 0.3189]], "relaxed_in": "r²SCAN", "starting_structure": "a calculated one from the Alexandria database"}, "ground_state": {"method": "r²SCAN", "program": "dft", "energy_above_hull_meV_per_atom": 67, "magnetic_order": "ferrimagnetic", "kind_of_order_is_decided_in_this_method": false}, "notes_on_the_results": {"notes": ["The conductivity isn't settled, since the fitted force constants give imaginary phonons, among them one of 24i cm⁻¹ at the zone-boundary point q = (1, 0, 0) ≡ (0, 1, 0) (in the Brillouin zone of C2/m), moving the atoms mostly along a, with 98% of its kinetic energy on Ag (84% on Ag2 and 14% on Ag1), so the crystal may be unstable at 0 K in this method, though the error from the fit or the k-points can be as large in a soft mode.", "With the imaginary modes simply left out, phono3py gives 0.83 W/(m K) at 600 K, as a mean over directions, with principal values from 0.71 to 1.0. That is by relaxation times and tunnelling, and without four-phonon scattering. It may be far off, and counts as no value. In our test in DFT, five real crystals with modes of up to 110i cm⁻¹ came out at 0.3 to 1.9 times their measured conductivities.", "The forces are those of the ferrimagnetic state that was calculated, at 0 K. Heat that the spins carry is left out, and so is their scattering of phonons. That scattering would lower the lattice's part, above all where the spins are disordered. In r²SCAN the crystal has no gap, or one of under 0.1 eV. Heat that electrons carry, which is most of a good metal's, is left out, and so is their scattering of phonons. In our test, InAs, InSb and black phosphorus, whose calculated gaps are under 0.1 eV, came within 13% of their measured conductivities. Cu, TiC and θ-TaN came within 15% of the lattice's part in published calculations that have that scattering, but W was 4 times as high. Al was about 2 to 3.5 times as high as published even without it. TiN, HfN, TaC and NbC, which were checked for their high values, were 4 to 9 times as high as published lattice parts.", "Its stability wasn't tested further by a spectrum from frozen waves.", "The remaining notes are on the crystal's structure and ground state.", "The magnetic order is undecided, since the lowest states are too close to rank with confidence.", "The gap depends on the order: in r²SCAN and on the same k-points, another state, with opposed spins and no net moment, has a gap of 0.41 eV.", "The ground state's bands, in r²SCAN, touch or overlap only slightly, and that functional can close a real gap."]}, "run_times": {"this_property": ["Drawing of randomly displaced supercells: 2 s on 4 vCPUs (Intel Xeon).", "r²SCAN single point, 122 runs (spin-polarised): from 75 s (36 atoms, 24 k-points) to 18 min (60 atoms, 24 k-points) on 16 vCPUs, summing to 13 h.", "phono3py, harmonic phonons, after a fit of force constants to given forces (12 atoms, 810 q-points): 64 s on 16 vCPUs (Intel Xeon).", "phono3py, phonon Boltzmann transport by relaxation times with three-phonon scattering, after a fit of force constants to given forces (12 atoms, 810 q-points): 4.1 min on 16 vCPUs (Intel Xeon).", "Together these used 207 vCPU-hours."]}}